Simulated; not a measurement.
{"formula": "CrPdAl2", "space_group": "P4/mmm", "property": "magnetocrystalline anisotropy and orbital moments", "method": {"name": "r²SCAN with spin–orbit coupling, in the projected form, by second variation, summed by tetrahedra", "program": "dft", "known_error": "On 20 ferromagnetic metals in our tests, given their measured structures and orders, it had the measured easy direction for 16 and the anisotropy constant within a factor of two for 10, but another order can reverse its sign. r²SCAN has no unique form for spins that can tilt. On 60 random magnets with small cells, in the DFT code but with smearing, older PAW data and coarser k-meshes, the spin–orbit part in its multicollinear form, which we trust less, differed from the projected form's by a median of 21%, and had the other sign for 6. In the projected form, second variation came within 10% of self-consistent runs for 56 of the 58 of those that had both."}, "notes": ["In the calculated order, spins are opposed in all of the Cr–Cr pairs at 3.10 Å and in none at 4.38 Å. The real crystal's pattern can be another.", "The anisotropy is for 0 K, and includes the dipolar energy. We haven't tested the orbital moments against measurements.", "The remaining notes are on the crystal's structure and ground state.", "r²SCAN puts the magnetic metals Cr, Fe and Co too low in energy beside many of their compounds, so one that has been made can seem unstable, most of all where that element is among its competing phases.", "r²SCAN can give a metal moments that are too large, or that the real one lacks, and can choose the wrong order."], "values": {"anisotropy_constant_MJ_per_m3": -0.28, "anisotropy_energy_meV_per_magnetic_atom": -0.1, "easy_plane_at_right_angles_to": "c", "direction_is_clear_of_the_k_point_error": true, "orbital_moments_μB": {"spins along c": {"Cr": -0.002}, "spins along a": {"Cr": -0.008}}}, "structure": {"cell": {"a": 3.096, "c": 6.025}, "sites": [["Cr", "1a", 0, 0, 0], ["Pd", "1b", 0, 0, 0.5], ["Al", "2h", 0.5, 0.5, 0.2576]], "relaxed_in": "r²SCAN", "starting_structure": "a calculated one from the Alexandria database"}, "ground_state": {"method": "r²SCAN", "program": "dft", "energy_above_hull_meV_per_atom": 59, "magnetic_order": "antiferromagnetic"}, "notes_on_the_results": {"notes": ["Spin–orbit coupling is added to the collinear state by second variation. In r²SCAN the spin moments within atomic spheres are Cr ±3.29 μB.", "The spins lie in the plane at right angles to c. Along c they cost 0.101 meV per magnetic atom more, so K = −0.279 MJ/m³, to within about 0.025 from the k-points and how they are summed.", "In meV per magnetic atom, the energy along a less that along c is made of −0.147 from spin–orbit coupling in second variation with smearing, +0.003 from removing the smearing and +0.044 from the dipolar fields between the atoms (without a sample's shape). Half the change in each element's spin–orbit energy is Cr +0.019, Pd −0.165, Al +0.002. That splits what two elements cause together equally between them, and would add up to the first part if second order were exact.", "Orbital moments are means over a site's atoms, projected on orthogonalised (Löwdin) atomic orbitals, in second variation, and positive where parallel to the atom's spin.", "The dipolar part is summed over the spin density of the run without spin–orbit coupling. It leaves out each atom's field on itself, taking an atom to be all the points that lie nearest to it. With touching spheres as the atoms, it would be +0.042 meV per magnetic atom, in place of +0.044.", "In its projected form, r²SCAN sees the spin density only along the direction that is being tested, so a tilt of the spins away from that direction has no exchange field.", "The finest k-mesh has 3,456 points. The directions' energies are summed on it by tetrahedra, which have no smearing but converge more slowly with the k-mesh. The density, the spin and orbital moments and the elements' shares have a Gaussian smearing of 0.1 eV. The PAW data and the cutoff, of 528 eV, are the defaults of the DFT code."]}, "run_times": {"this_property": ["r²SCAN single point (8 atoms, 432 k-points, spin-polarised): 12 s on 4 vCPUs (Intel Xeon).", "NumPy and SciPy, dipolar sum over the spin density: 3 s on 4 vCPUs (Intel Xeon).", "r²SCAN single point with force-theorem magnetic anisotropy, continued from the converged state (8 atoms, 432 k-points, 3,456-point k-mesh for the non-self-consistent bands, spin-polarised): 92 s on 4 vCPUs (Intel Xeon).", "Together these used 7.1 vCPU-minutes."]}}